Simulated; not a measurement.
{"formula": "In6Ga3Br14", "space_group": "P3", "property": "Bader charges", "method": {"name": "r²SCAN+rVV10, with Bader's analysis of the density", "program": "our DFT code", "known_error": "In our tests on over 100 crystals, our DFT code's and VASP's mean charges of an element differed by 0.01 e in the median, and by about 0.3 e at most, in perchlorates, where our DFT code's match a calculation with all the electrons."}, "notes": ["Sites are numbered by element in the order of the structure's list, and are given only where an element's atoms differ by 0.05 e or more.", "A Bader charge is not an oxidation state: in a salt it's usually smaller, and in an alloy it also counts how the atoms share the space.", "Our own script averages the atoms' charges, and gives any maximum of the density on a bond between two like atoms of a non-metal or metalloid to those atoms.", "The remaining notes are on the crystal's structure and ground state.", "r²SCAN+rVV10 can choose the wrong magnetic order, or give one to a crystal that really has none."], "caution": "The crystal's structure or ground state is in some doubt; see the notes after the results.", "structure": {"cell": {"a": 11.712, "c": 6.312}, "sites": [["In", "3d", 0.0106, 0.4557, 0], ["In", "3d", 0.3217, 0.2062, 0.5261], ["Ga", "1a", 0, 0, 0.0899], ["Ga", "1b", "1/3", "2/3", 0.5731], ["Ga", "1c", "2/3", "1/3", 0.2645], ["Br", "1a", 0, 0, 0.7206], ["Br", "1b", "1/3", "2/3", 0.2043], ["Br", "3d", 0.0848, 0.2173, 0.2096], ["Br", "3d", 0.1974, 0.7474, 0.6943], ["Br", "3d", 0.4404, 0.2542, 0.0276], ["Br", "3d", 0.5219, 0.1063, 0.503]], "relaxed_in": "r²SCAN+rVV10", "starting_structure": "a calculated one from the Alexandria database"}, "values": {"mean_charges_e": {"In": 0.75, "Ga": 1.26, "Br": -0.59}, "charges_of_unlike_sites_e": {"Ga1": 1.4, "Ga2": 1.4, "Ga3": 0.99, "Br1": -0.56, "Br2": -0.56, "Br3": -0.55, "Br4": -0.55, "Br5": -0.64, "Br6": -0.64}, "mean_basin_volumes_Å3": {"In": 30.6, "Ga": 13.4, "Br": 37.4}}, "ground_state": {"method": "r²SCAN+rVV10", "program": "our DFT code", "energy_above_hull_meV_per_atom": 54, "magnetic_order": "antiferromagnetic"}, "notes_on_the_results": {"notes": ["The remaining notes are on the crystal's structure and ground state.", "In r²SCAN+rVV10, a gap as narrow as this crystal's is often half the real one, or less."]}, "run_times": {"this_property": ["Our DFT code, r²SCAN+rVV10 single point with Bader charges (46 atoms, 36 k-points, spin-polarised): 14 min on 16 vCPUs (Intel Xeon)."]}}